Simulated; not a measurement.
{"formula": "BaTeSe", "space_group": "Imm2", "property": "Seebeck coefficient against doping and temperature", "of": {"carriers": "electrons"}, "method": {"name": "Boltzmann equation at a constant relaxation time, on r²SCAN's bands with spin–orbit coupling and without rVV10", "program": "The DFT code and BoltzTraP2 26.3.1", "known_error": "In our tests on six undoped semimetals at 300 K, it had the wrong sign in four, and missed the measured coefficients by 9 to 177 μV/K. In later tests with the DFT code on ScAs and WSi₂, whose bands overlap by over 1 eV, it had the right signs, and missed their small coefficients by up to 7 μV/K. Our only test on a doped crystal whose bands overlap by over 0.1 eV in r²SCAN was Cu₃SbSe₄, which is really a semiconductor, and there it missed measured coefficients by up to 340 μV/K."}, "notes": ["Each mass is that of one parabolic band with as many electrons and the same conductivity or Seebeck coefficient. Those are of the electrons alone, and count the undoped crystal's own among them. The Seebeck mass is null where no such band was found.", "While one sign of carrier conducts, the coefficient depends on how the relaxation time changes with energy, and not on its length. The second set of values has scattering in proportion to the density of states, which in doped crystals missed measurements by more, nearly always falling short, and sometimes had the wrong sign. Among undoped semimetals it had the measured sign in CoSi, NbP, NbAs, TaAs and ScAs, but on r²SCAN's bands not in Fe₂VAl.", "Doping only moves the Fermi level in the static crystal's bands, which is crude at 10²¹ per cm³. Phonon drag and polarons are left out, and whether the crystal can be so doped or so heated isn't calculated."], "caution": "Some of these results are doubtful; see the notes after them.", "structure": {"cell": {"a": 4.401, "b": 5.504, "c": 17.458}, "sites": [["Ba", "2a", 0, 0, 0], ["Ba", "2a", 0, 0, 0.2821], ["Te", "2a", 0, 0, 0.4767], ["Te", "2a", 0, 0, 0.6512], ["Se", "2a", 0, 0, 0.8092], ["Se", "2b", 0, 0.5, 0.6439]], "relaxed_in": "r²SCAN+rVV10", "starting_structure": "a calculated one from the Alexandria database"}, "values": {"seebeck_coefficient_microvolt_per_K": null}, "ground_state": {"method": "r²SCAN+rVV10", "program": "dft", "energy_above_hull_meV_per_atom": 101, "magnetic_order": "none"}, "notes_on_the_results": {"notes": ["The interpolation misses further points by about 15 meV, which is more than our check allows. So the figures are only a guide, and aren't counted as this crystal's values.", "The undoped crystal's own electrons and holes change the coefficient by 10 μV/K or more up to 10²¹ per cm³ at 300 K, up to 10²¹ at 600 K and up to 10²¹ at 900 K, and the second set's often at heavier doping and lower temperature too. Those values, of which some even have their sign reversed, hang on the overlap, and on giving electrons and holes the same relaxation time. r²SCAN can close a real gap. HSE06 gives these bands no gap.", "The bands have an overlap of 1.07 eV, against an overlap of 1.20 eV without spin–orbit coupling. A narrow gap or an overlap can change much with the method, and these results with it.", "Within 0.3 eV of their bottom, the conduction bands have minima at a point near k = (0.23, 0.5, 0.49) (4 valleys, in one spin–orbit branch) and at a point near k = (0.23, 0.5, 0.49) (4 valleys, in one spin–orbit branch, 0.02 eV higher). Here k is in the reciprocal axes of the conventional cell. Valleys with a barrier of under 15 meV between them count as one. Where the coupling parts the spins, a valley that is named for a point may lie beside it.", "BoltzTraP2 interpolated the bands from 813 k-points that symmetry leaves distinct, and misses further points in and around the overlap by about 15 meV.", "If the real crystal has a gap, even HSE06 may leave it too narrow or closed, since the structure was relaxed without one, which can move the bonds that set it.", "The undoped values hang on the overlap, and the coefficient above all on the assumption that electrons and holes have the same relaxation time.", "The values without an axis are for grains of all orientations side by side. It can conduct under 5% as well along a and along c as it does at best, so the coefficient there is of little use, and a few carriers of the other sign can set it.", "The highest power factor is sought among the dopings of 10¹⁷ to 10²¹ per cm³ that give the coefficient the carriers' own sign, and leave the Fermi level within 0.5 eV of the overlap. At 600 and 900 K it is still rising at one of those limits. At 300, 600 and 900 K its coefficient is under 100 μV/K in size, so the carriers' own conduction of heat would leave a poor thermoelectric."]}, "run_times": {"this_property": ["r²SCAN single point, 2 runs (6 atoms): 9 s (48 k-points) and 38 s (405 k-points) on 4 vCPUs.", "r²SCAN single point with band energies (6 atoms, 240 k-points, bands at 176 k-points): 12 s on 16 vCPUs (AMD EPYC).", "r²SCAN+SOC single point with band energies, 4 runs (6 atoms, 288 k-points): from 27 s (bands at 265 k-points) to 33 s (bands at 48 k-points) on 16 vCPUs, summing to 2.0 min.", "BoltzTraP2, band interpolation and Boltzmann transport (6 atoms, 14 bands, 813 irreducible k-points): 35 s on 4 vCPUs (AMD EPYC).", "BoltzTraP2, band interpolation and search for valleys (6 atoms, 14 bands, 813 irreducible k-points): 21 s on 4 vCPUs (AMD EPYC).", "Together these used 42 vCPU-minutes."]}}